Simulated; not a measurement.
{"formula": "Ag3Zn2Al3", "space_group": "P-1", "property": "electric field gradients and quadrupole couplings", "method": {"name": "r²SCAN", "program": "dft", "known_error": "In our tests on 74 crystals, 83 quadrupole couplings of various elements lay typically 10% from the measured ones, and within 25% four times in five, though small ones can be far off."}, "notes": ["The gradients are for atoms at rest. Vzz is the tensor's principal value of largest size. A coupling is the size of eQVzz/h, for the isotope's tabulated quadrupole moment Q (Stone, IAEA, INDC(NDS)-0833, 2021). A site's number counts its element's sites in the structure's order.", "The remaining notes are on the crystal's structure and ground state.", "The crystal's structure is within 0.1 Å of space group C2/m."], "caution": "Some of these results are doubtful; see the notes after them.", "values": {"sites": {"Ag1": {"Vzz_1e21_V_per_m2": -3.54, "asymmetry": 0.47}, "Ag2": {"Vzz_1e21_V_per_m2": -2.79, "asymmetry": 0.48}, "Zn": {"Vzz_1e21_V_per_m2": -1.97, "asymmetry": 0.36, "isotope": "67Zn", "quadrupole_coupling_size_MHz": 5.82, "highest_NQR_line_MHz": 1.71}, "Al1": {"Vzz_1e21_V_per_m2": -1.25, "asymmetry": 0.8, "Vzz_axis": "towards a neighbouring Ag", "isotope": "27Al", "quadrupole_coupling_size_MHz": 4.43, "highest_NQR_line_MHz": 1.21}, "Al2": {"Vzz_1e21_V_per_m2": -1.19, "asymmetry": 0.36, "Vzz_axis": "at 15° to its shortest bond (to Ag)", "isotope": "27Al", "quadrupole_coupling_size_MHz": 4.21, "highest_NQR_line_MHz": 1.23}}}, "structure": {"cell": {"a": 4.78, "b": 4.961, "c": 6.397, "alpha": 103.9, "beta": 103.48, "gamma": 112.06}, "sites": [["Ag", "1a", 0, 0, 0], ["Ag", "2i", 0.1305, 0.6297, 0.2613], ["Zn", "2i", 0.2512, 0.2514, 0.5028], ["Al", "1e", 0.5, 0.5, 0], ["Al", "2i", 0.3745, 0.8752, 0.7486]], "relaxed_in": "r²SCAN", "starting_structure": "a calculated one from the Alexandria database"}, "ground_state": {"method": "r²SCAN", "program": "dft", "energy_above_hull_meV_per_atom": 51, "magnetic_order": "none"}, "notes_on_the_results": {"notes": ["By Löwdin's projections, Al1's p orbital along the axis of Vzz holds 0.92 electrons, and the two across it 0.86 each on average; Al2's p orbital along the axis of Vzz holds 1.00 electrons, and the two across it 0.88 each on average. These counts move charge from anions to cations, so they compare only between sites with like neighbours, and to about 0.03 electron. In our tests an imbalance of under 0.2 electron followed the gradient poorly.", "At Ag1, Ag2 and Zn, a coarser mesh of k-points may change the gradient by up to a quarter, or by 0.04 × 10²¹ V/m² where it is small.", "Where the asymmetry is near 1, Vzz's sign and axis say little."]}, "run_times": {"this_property": ["r²SCAN single point with electric field gradients, 2 runs (8 atoms): 29 s (1,521 k-points) and 42 s (3,468 k-points) on 16 vCPUs.", "r²SCAN single point (8 atoms, 770 k-points): 16 s on 16 vCPUs (AMD EPYC).", "Together these used 23 vCPU-minutes."]}}